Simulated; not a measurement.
{"material": "amorphous SiO₂/largely crystalline HfO₂ with an oxide layer of 75% Nb and 25% Ac", "family": "dipole layers between amorphous silica and largely crystalline hafnia", "design": {"dopant": "Ac", "codopant": "Nb", "share": 75}, "added_cations_1e14_per_cm2": {"Ac": 1.81, "Nb": 5.44}, "method": "Learned potentials made this structure. NEP89 quenched the two films, and PET-MAD relaxed them, and then, with every mass set to 25 u, melted the middle of the stack at 5000 K, held it at 3200 K for 4.5 ps, cooled it to 1400 K in 9 ps and then to 100 K, and relaxed it. r²SCAN at 500 eV (PAW, Γ point, dipole correction) then relaxed it for up to 12 steps, towards 0.12 eV/Å. Atoms tagged 0 stayed where the potentials put them, and those tagged 2 moved as one body. The undoped stacks' and crystalline oxides' values were calculated beforehand in the DFT code, with the same PAW files. A threshold shift is the vacuum step of a blank, which is the same stack with a layer of HfO₂, less this stack's.", "check_against_measurements": "This method missed its check: for six elements, differences between mean shifts were 0.32 V off, where 0.25 was allowed and predicting no change gives 0.44. That supports a large change's direction, and not its size. The other quantities are unchecked. No measured shift was compared for Ac. No measured shift was compared for Nb.", "limits": "There is no silicon channel, gate metal or fixed charge, and the layer was put at the interface by hand. The potentials have no explicit long-range electrostatics. PET-MAD's energies favour large dipoles more than r²SCAN's do, so it probably exaggerates differences between layers. The slab's free faces can set its gap. The melt's height is fixed by an assumed volume for each oxide, which the added thickness mostly repeats.", "note": "This is one small glass. Its step scatters from glass to glass by 0.6 to 1.2 V, depending on the layer, so only the mean of many is a prediction. A state's shares are as the DFT code divides it among the atoms, and another division would give other shares.", "zero_of_the_shifts": "The blank only adds HfO₂ to HfO₂, which should shift nothing, yet its vacuum step lies 0.26 ± 0.05 V from that of the stack with no layer, for an unknown cause. So the zero of these shifts is unsure by about that much, and those from the blank were mostly more negative than the measured ones. This layer's mean shift is negative from the blank and positive from the stack with no layer, so the calculation doesn't show which way it moves a threshold.", "threshold_shift_of_all_cells_V": {"mean": -0.181, "standard_error": 0.074, "cells": 128, "mean_from_the_stack_with_no_layer": 0.084}, "r2SCAN": {"vacuum_step_hafnia_less_silica_eV": -1.27, "slab_gap_eV": 3.293, "highest_filled_state_shares": {"O": 0.95, "Si": 0.01, "Hf": 0.01, "Nb": 0.02, "Ac": 0.01}, "lowest_empty_state_shares": {"O": 0.31, "Si": 0.01, "Hf": 0.01, "Nb": 0.67, "Ac": 0.0}, "threshold_shift_V": -0.254, "largest_force_left_eV_per_angstrom": 0.056, "dopants": {"Ac": {"effective_coordination_number": 5.16, "oxygen_bond_angstrom": 2.562, "share_of_its_oxygens_on_Si": 0.55, "share_of_its_oxygens_on_Hf": 0.73}, "Nb": {"effective_coordination_number": 4.77, "oxygen_bond_angstrom": 1.926, "share_of_its_oxygens_on_Si": 0.21, "share_of_its_oxygens_on_Hf": 0.54}}, "Si_O_Si_bridges": 43, "oxygens_on_one_Si": 11, "O_O_bonds": 0}, "structure_from_the_learned_potentials": {"cell_angstrom": [10.5, 10.5, 30.0], "elements": "O Si Si O O O Si O O O O Si O Si Si O Si Si O O O Si Si O O O O O O O O O Si O O O Si Si O O O Si O O O O Si O Si O Si O O O O Si O O Si Si O O Si Si O O Si O Si O O O Hf O O Hf O O Hf O O O Hf Hf Hf O O Hf O O Hf O O Hf O O O Hf O O O O O O Hf Hf O O O O O O O O O O O Hf Hf O O O O O O Hf Hf O O Hf O O Hf Hf Hf O O O O Hf O Hf Hf Hf O O Nb O O O Nb O Nb O O Nb Ac O O O O O Nb O Nb O Ac O O O", "tags": "11011110011110101111101110110111100101000000001100000110011111001001000012212211222112212211122211111112211121121222122111212212221122222111122111111111111111111111111111", "positions_angstrom": [[1.761, 2.683, 9.596], [2.517, 6.966, 11.224], [0.545, 3.571, 8.93], [0.366, 1.916, 11.611], [10.183, 4.087, 10.181], [5.09, 9.483, 15.683], [4.115, 7.832, 13.524], [4.433, 6.752, 5.343], [5.133, 9.379, 5.839], [1.419, 6.064, 11.941], [4.883, 5.502, 9.575], [9.842, 3.217, 11.528], [5.633, 1.106, 19.194], [8.955, 9.348, 6.98], [5.283, 3.268, 16.327], [5.259, 4.156, 5.399], [0.637, 5.316, 13.359], [8.552, 8.379, 10.462], [10.328, 6.765, 13.671], [6.444, 1.366, 10.23], [8.364, 2.578, 11.593], [8.358, 6.497, 8.233], [3.492, 9.803, 11.457], [5.766, 3.119, 12.188], [0.046, 10.332, 16.864], [4.256, 7.725, 7.781], [8.541, 6.863, 9.821], [10.069, 4.269, 12.691], [6.817, 6.023, 8.157], [6.351, 4.262, 15.609], [8.622, 8.289, 12.088], [7.283, 9.34, 9.908], [6.021, 10.434, 9.594], [9.848, 2.943, 7.956], [9.446, 10.3, 8.194], [3.925, 6.83, 12.183], [4.066, 5.213, 5.777], [1.54, 1.42, 10.602], [5.896, 3.523, 7.809], [5.955, 1.586, 5.884], [10.474, 4.151, 5.666], [6.244, 3.152, 6.264], [1.408, 8.662, 8.017], [2.59, 8.597, 5.776], [10.284, 9.016, 6.054], [8.441, 7.936, 7.554], [6.833, 2.743, 11.051], [1.207, 0.27, 9.535], [6.064, 0.06, 6.498], [7.864, 3.404, 6.077], [1.165, 8.214, 6.484], [2.559, 4.74, 5.33], [1.379, 4.453, 7.833], [5.531, 7.366, 14.204], [2.762, 0.77, 11.484], [1.242, 4.994, 6.281], [0.971, 6.608, 6.312], [2.675, 6.563, 9.65], [9.462, 8.098, 13.486], [0.321, 9.616, 8.922], [4.725, 9.839, 10.408], [6.974, 4.021, 10.037], [9.262, 3.897, 6.741], [3.867, 6.323, 8.57], [2.405, 8.615, 11.17], [5.434, 0.229, 7.997], [4.122, 8.143, 6.182], [10.074, 8.846, 10.118], [6.134, 4.733, 8.871], [9.126, 5.378, 7.383], [7.634, 10.082, 6.34], [3.843, 5.244, 7.376], [3.744, 2.171, 19.202], [5.556, 7.734, 22.854], [5.555, 10.457, 22.66], [0.392, 2.462, 19.141], [9.056, 7.733, 22.852], [7.308, 5.247, 24.615], [1.672, 3.708, 15.736], [7.094, 3.828, 20.449], [9.058, 10.457, 22.661], [0.305, 2.807, 24.665], [9.056, 3.954, 24.242], [9.072, 4.97, 20.489], [7.308, 2.27, 19.192], [3.805, 5.248, 24.615], [9.054, 2.483, 22.852], [0.303, 7.632, 19.217], [3.805, 8.056, 24.667], [7.306, 2.806, 24.67], [9.072, 10.183, 20.515], [0.197, 1.105, 20.951], [0.044, 4.725, 15.042], [9.057, 9.204, 24.244], [0.307, 8.056, 24.667], [0.307, 10.498, 24.618], [7.024, 7.302, 17.036], [2.13, 4.907, 20.478], [0.568, 7.587, 17.125], [5.466, 6.314, 19.096], [7.362, 6.357, 20.955], [9.015, 8.71, 18.989], [8.987, 6.172, 18.838], [0.305, 5.248, 24.615], [2.057, 3.954, 24.242], [7.274, 7.603, 19.26], [1.937, 1.083, 19.128], [2.072, 4.494, 13.792], [7.306, 10.496, 24.617], [3.774, 1.076, 20.968], [3.807, 3.742, 15.75], [9.058, 5.207, 22.658], [3.983, 3.791, 20.544], [2.057, 10.456, 22.66], [5.557, 5.208, 22.659], [5.557, 2.483, 22.855], [7.451, 1.122, 20.955], [5.557, 3.954, 24.242], [7.306, 6.619, 23.142], [0.281, 9.055, 20.751], [7.303, 9.064, 20.763], [9.034, 3.554, 18.978], [2.057, 2.482, 22.852], [7.735, 2.32, 17.075], [3.806, 2.807, 24.668], [3.806, 1.367, 23.143], [5.529, 5.062, 20.602], [7.307, 8.056, 24.669], [2.055, 5.208, 22.659], [2.056, 9.204, 24.243], [0.204, 6.348, 20.902], [5.499, 8.76, 19.051], [0.305, 6.618, 23.141], [5.557, 9.204, 24.244], [0.305, 1.368, 23.142], [2.056, 7.734, 22.851], [3.806, 10.498, 24.618], [0.36, 3.848, 20.658], [7.59, 9.975, 16.321], [1.985, 10.211, 20.57], [3.811, 9.04, 20.821], [7.305, 1.368, 23.144], [3.806, 6.619, 23.141], [5.579, 10.174, 20.578], [3.799, 6.378, 21.016], [3.736, 7.64, 17.406], [6.686, 8.343, 15.613], [2.118, 8.774, 19.095], [2.304, 9.536, 15.661], [2.166, 3.534, 18.901], [8.799, 0.807, 16.694], [8.235, 8.027, 14.581], [2.25, 7.313, 16.372], [0.27, 2.934, 17.081], [2.137, 5.503, 16.496], [3.8, 7.675, 19.395], [8.782, 4.672, 16.628], [9.6, 1.275, 15.07], [10.444, 9.372, 13.89], [2.138, 6.354, 19.142], [2.103, 1.514, 15.096], [4.049, 9.391, 12.977], [3.877, 0.423, 15.809], [3.705, 0.833, 17.49], [0.746, 0.065, 15.178], [2.929, 7.334, 14.499], [4.631, 4.593, 13.56], [9.029, 0.963, 18.804], [5.303, 3.229, 17.966], [5.231, 1.769, 15.54]]}, "structure_after_r2SCAN": {"cell_angstrom": [10.5, 10.5, 30.0], "elements": "O Si Si O O O Si O O O O Si O Si Si O Si Si O O O Si Si O O O O O O O O O Si O O O Si Si O O O Si O O O O Si O Si O Si O O O O Si O O Si Si O O Si Si O O Si O Si O O O Hf O O Hf O O Hf O O O Hf Hf Hf O O Hf O O Hf O O Hf O O O Hf O O O O O O Hf Hf O O O O O O O O O O O Hf Hf O O O O O O Hf Hf O O Hf O O Hf Hf Hf O O O O Hf O Hf Hf Hf O O Nb O O O Nb O Nb O O Nb Ac O O O O O Nb O Nb O Ac O O O", "tags": "11011110011110101111101110110111100101000000001100000110011111001001000012212211222112212211122211111112211121121222122111212212221122222111122111111111111111111111111111", "positions_angstrom": [[1.764, 2.701, 9.576], [2.498, 7.093, 11.164], [0.545, 3.571, 8.93], [0.365, 2.004, 11.623], [10.17, 4.109, 10.153], [5.088, 9.892, 15.477], [4.129, 8.017, 13.424], [4.433, 6.752, 5.343], [5.133, 9.379, 5.839], [1.406, 6.188, 11.87], [4.875, 5.491, 9.575], [9.81, 3.28, 11.52], [5.504, 1.516, 18.849], [8.955, 9.348, 6.98], [5.196, 3.602, 16.06], [5.259, 4.156, 5.399], [0.552, 5.471, 13.263], [8.511, 8.395, 10.395], [10.266, 6.941, 13.48], [6.516, 1.365, 10.162], [8.354, 2.599, 11.594], [8.358, 6.497, 8.233], [3.469, 9.907, 11.373], [5.706, 3.086, 12.064], [-0.021, 10.665, 16.525], [4.256, 7.725, 7.781], [8.52, 6.854, 9.82], [9.973, 4.419, 12.609], [6.817, 6.023, 8.157], [6.157, 4.648, 15.272], [8.498, 8.418, 12.009], [7.254, 9.328, 9.805], [6.029, 10.449, 9.557], [9.848, 2.943, 7.956], [9.446, 10.3, 8.194], [3.934, 6.999, 12.083], [4.066, 5.213, 5.777], [1.501, 1.47, 10.595], [5.896, 3.523, 7.809], [5.955, 1.586, 5.884], [10.474, 4.151, 5.666], [6.244, 3.152, 6.264], [1.408, 8.662, 8.017], [2.59, 8.597, 5.776], [10.284, 9.016, 6.054], [8.441, 7.936, 7.554], [6.842, 2.739, 10.999], [1.138, 0.299, 9.564], [6.064, 0.06, 6.498], [7.864, 3.404, 6.077], [1.165, 8.214, 6.484], [2.559, 4.74, 5.33], [1.379, 4.453, 7.833], [5.585, 7.719, 14.059], [2.764, 0.877, 11.43], [1.242, 4.994, 6.281], [0.971, 6.608, 6.312], [2.671, 6.602, 9.619], [9.426, 8.284, 13.346], [0.317, 9.612, 8.92], [4.719, 9.901, 10.36], [7.016, 4.033, 10.006], [9.262, 3.897, 6.741], [3.867, 6.323, 8.57], [2.373, 8.734, 11.063], [5.434, 0.229, 7.997], [4.122, 8.143, 6.182], [10.058, 8.805, 10.078], [6.134, 4.733, 8.871], [9.126, 5.378, 7.383], [7.634, 10.082, 6.34], [3.843, 5.244, 7.376], [3.613, 2.587, 18.854], [5.426, 8.172, 22.491], [5.424, 10.895, 22.298], [0.229, 2.828, 18.841], [8.925, 8.171, 22.49], [7.177, 5.685, 24.252], [1.563, 3.93, 15.611], [6.972, 4.244, 20.073], [8.928, 10.894, 22.298], [0.174, 3.244, 24.302], [8.925, 4.392, 23.879], [8.948, 5.386, 20.137], [7.177, 2.696, 18.781], [3.674, 5.686, 24.252], [8.923, 2.921, 22.49], [0.161, 8.069, 18.867], [3.674, 8.494, 24.304], [7.175, 3.244, 24.308], [8.934, 10.621, 20.154], [0.058, 1.542, 20.601], [-0.038, 4.996, 14.921], [8.926, 9.641, 23.881], [0.176, 8.493, 24.304], [0.176, 10.936, 24.255], [6.942, 7.738, 16.826], [1.981, 5.335, 20.083], [0.45, 7.95, 16.796], [5.364, 6.733, 18.78], [7.235, 6.765, 20.626], [8.883, 9.149, 18.659], [8.869, 6.614, 18.524], [0.174, 5.686, 24.252], [1.926, 4.391, 23.879], [7.157, 8.034, 18.964], [1.827, 1.494, 18.8], [1.951, 4.582, 13.665], [7.175, 10.934, 24.255], [3.652, 1.523, 20.618], [3.658, 3.975, 15.64], [8.927, 5.645, 22.295], [3.824, 4.234, 20.142], [1.926, 10.894, 22.298], [5.426, 5.646, 22.296], [5.426, 2.92, 22.492], [7.318, 1.556, 20.589], [5.426, 4.392, 23.879], [7.175, 7.056, 22.779], [0.162, 9.499, 20.388], [7.185, 9.493, 20.454], [8.922, 3.996, 18.618], [1.926, 2.92, 22.49], [7.669, 2.785, 16.673], [3.675, 3.244, 24.305], [3.675, 1.805, 22.78], [5.408, 5.458, 20.25], [7.176, 8.493, 24.306], [1.924, 5.645, 22.296], [1.925, 9.641, 23.88], [0.096, 6.776, 20.544], [5.387, 9.192, 18.735], [0.174, 7.056, 22.778], [5.426, 9.642, 23.881], [0.174, 1.805, 22.779], [1.925, 8.172, 22.488], [3.675, 10.935, 24.256], [0.236, 4.276, 20.317], [7.646, 10.46, 15.948], [1.879, 10.612, 20.216], [3.693, 9.48, 20.492], [7.174, 1.806, 22.781], [3.675, 7.056, 22.778], [5.469, 10.61, 20.234], [3.659, 6.805, 20.653], [3.71, 7.997, 17.12], [6.69, 8.803, 15.399], [2.019, 9.191, 18.742], [2.294, 9.817, 15.399], [1.987, 3.944, 18.474], [8.859, 1.352, 16.279], [8.274, 8.245, 14.505], [2.173, 7.562, 16.183], [0.067, 2.986, 16.76], [2.026, 5.774, 16.289], [3.708, 8.099, 19.068], [8.529, 5.206, 16.299], [9.656, 1.58, 14.623], [10.435, 9.552, 13.616], [2.013, 6.776, 18.745], [2.078, 1.767, 14.776], [3.999, 9.563, 12.889], [3.819, 0.795, 15.496], [3.603, 1.28, 17.157], [0.737, 0.289, 14.866], [2.924, 7.497, 14.354], [4.484, 4.654, 13.279], [8.906, 1.391, 18.457], [5.321, 3.633, 17.695], [5.194, 2.138, 15.22]]}, "run_times": ["melt and quench of 2 cells with the learned potential PET-MAD, 64 runs (170 atoms): 3,037 to 6,193 s each on 4 vCPUs (AMD EPYC, Intel Xeon).", "r²SCAN relaxation, 128 runs (170 atoms): 350 to 2,711 s each on 16 vCPUs (AMD EPYC, Intel Xeon).", "HSE06 single point, 4 runs (170 atoms): 1,071 to 3,193 s each on 16 vCPUs (AMD EPYC, Intel Xeon)."]}